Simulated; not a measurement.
{"property": "core-level binding energies and their shifts (XPS)", "surface": "bare monoclinic ZrO₂(-111)", "species": "O3 (ozone), adsorbed whole. 1 of its O is bonded to 2 Zr of the surface; 1 of its O is bonded to 1 O of the surface; 1 of its O is bonded to 1 Zr of the surface.", "structure_from": "r²SCAN+rVV10 in our DFT code relaxed it, after a search with a learned potential. It's the lowest structure found in which the adsorbate stays whole, and its reactions, which may lead lower, weren't searched for. In that functional it lies at -1.21 eV from the clean slab and the free adsorbate.", "series": ["Core levels after adsorption of oxidants on bare monoclinic ZrO₂(-111), changing the oxidant", "Core levels after adsorption of O3 on bare oxides, changing the oxide", "Core levels after adsorption of O3 on monoclinic ZrO₂(-111), changing how the surface is ended"], "slab": "The slab was cut from the bulk crystal, with 3 trilayers, of which the lowest is held. Its back is bare and relaxed. Here its cell has 75 O and 36 Zr in all, on 1.33 nm², which makes 0.75 of the added species per nm².", "definition": "A binding energy is the energy that takes one electron out of that atom's core shell, with the other electrons relaxed and the nuclei held, as in the main line of an X-ray photoelectron spectrum (XPS). It counts from the clean face's vacuum level, with the substrate's own lines held where they are on the clean face, as spectra are aligned in practice. A measured spectrum counts from the sample's Fermi level, and so lies several eV lower, so it's the distances between the lines here, the substrate's included, that compare with one. A shift is this line less the other, so that a positive one is a higher binding energy. Its initial-state part is the change in the depth of the shell's Kohn–Sham level without a hole, and its final-state part is the rest, which is negative where the hole is better screened. Satellites, multiplets and vibrations are left out.", "method": "Plane-wave PAW DFT in VASP 6.6.1, in r²SCAN, HSE06 and PBEsol, all on that one structure, with a cutoff of 450 eV, real-space projectors, Gaussian smearing of 0.05 eV, the Γ point, and the Coulomb kernel cut off across the vacuum. The PAW files are O and Zr_sv. Each energy is the difference of two self-consistent total energies, with and without the hole (ΔSCF). The hole is spherical and has no spin, and the rest of the core is frozen. The runs have no spin. The electron leaves the slab. Our own classical correction turns the thin slab, with a hole in every cell, into a thick solid with one hole. It treats the hole as a charge in a layered dielectric (after Komsa and Pasquarello, Phys. Rev. Lett. 110, 095505, 2013), whose permittivity is the slab's own answer to a field in r²SCAN. With a hole the bands' fillings are held, with few or no empty bands, so VASP's warnings of too few bands and of their order are expected. The energy is minimised until a step gains under 3 meV, or for at most 16 steps (twice, if those still gain over 30), in PBEsol from the ground state's orbitals, and then in each other functional from the last one's. That aims at the state which grows out of the ground state, though where the hole pulls an empty level down, electrons can drift into it. Charges are Bader's, from critic2, and count the hole's own. They're only a rough guide to a shift, since a hole makes its atom's basin swell, and the border between two atoms of one element moves easily. So a species' gain of Bader electrons overstates what the hole draws from the slab, most of all where its atom is bonded to the surface. A bond here is a distance within about 0.4 Å of the sum of two covalent radii.", "scale": "The calculation gives only differences, so each functional is made to match one measured line of each element, which no shift depends on: O 1s at 539.9 eV in H2O gas (as given by Ozaki et al., 2016); Zr 3d5/2 at 178.8 eV from the Fermi level in zirconium (as given by the X-Ray Data Booklet), with HSE06 made to match r²SCAN on ZrCl4 gas instead. ", "known_errors": "Our lab check was on OH, water and small molecules on oxides, half of them on TiO₂. r²SCAN missed 14 measured shifts between two lines of one element in one sample by 0.30 eV on average, or 11% of their mean size (HSE06 by 0.31 eV and PBEsol by 0.29 eV), and by 1.1 at most, and had the right sign in 14 of the 14 of 0.2 eV or more. It missed 4 distances between lines of unlike elements by 0.34 eV on average, or 0.16% (HSE06 by 0.26 eV and PBEsol by 0.53 eV), and by 0.5 at most. That met our own marks. It had no case like this one, with such a species on this sort of substrate, so these values' errors may be larger. A transition metal's own line in a compound is less sure: r²SCAN missed 6 measured shifts of Ti, Cr, Fe and Co between gases by 0.45 eV on average, or 18% (HSE06 by 0.30 eV). The scale of Zr is set in a metallic crystal, and carries over to other materials less well. On such scales r²SCAN's binding energies of gases were off from measurements by -0.1 to +0.1 eV for Sn, -1.2 to -0.3 eV for Ti, -1.1 to -0.3 eV for Cr, +0.3 to +0.4 eV for Fe and +0.2 to +0.9 eV for Co (at most 0.3%), and no other element was tested. A distance between such a line and another element's has that error too, and shifts between like compounds should be surer. On the molecules by which we chose the PAW files, r²SCAN's shifts differed on average from those of all-electron PySCF, whose whole core relaxes, by 0.03 eV for O (2%; 8 molecules; 0.05 eV in the final-state part alone) and 0.05 eV for Zr (2%; 4 molecules; 0.05 eV in the final-state part alone). In tests on a few insulators and semiconductors, a line moved by 0.03 eV on average and 0.16 at most with the holes twice as far apart, at the same coverage (21 holes, in PBEsol); by 0.03 eV on average and 0.10 at most with a thicker slab (9 holes, in PBEsol); by 0.01 eV on average and 0.08 at most with a finer k-mesh (15 holes, in PBEsol); by 0.03 eV on average and 0.13 at most with a cutoff of 600 eV and exact projectors (9 holes, in r²SCAN). Between our thin slabs of one compound, the distance of the substrate's own lines from each other varies by up to about 0.4 eV (0.7 in SrTiO₃). No shift of a surface species from a free molecule was checked against measurements, and such a one also has the error of the face's vacuum level. The lines are for this coverage, and include the field of the species in the other cells. In three PBEsol tests outside metals, a quarter of the coverage moved a line by 0.14 to 0.37 eV, or 14 to 27% of the species' change to the vacuum level. A line also depends on its structure: bonds 0.02 Å shorter moved one molecule's Hf 4f by 0.22 eV.", "substrate": {"about": "Its own lines are of a hole on one atom near the clean slab's middle, which is only 4 Å under its outermost atoms, moved by their initial-state shifts to the mean of that element's atoms there.", "binding_energy_eV": {"Zr 3d5/2": {"r²SCAN": 186.73, "HSE06": 186.76, "PBEsol": 186.43}, "O 1s": {"r²SCAN": 535.15, "HSE06": 535.18, "PBEsol": 535.34}}, "standard_deviation_of_those_atoms'_levels_in_r²SCAN_eV": {"Zr": 0.09, "O": 0.29}, "electronic_permittivity_in_the_slab's_middle_in_r²SCAN": 4.9, "change_of_the_vacuum_level_from_the_clean_face's_in_r²SCAN_eV": 0.12}, "lines": [{"line": "O 1s", "atom": "O1", "which_is": "O in O3, bonded to O, and to 2 Zr of the surface", "atoms_like_it_with_itself": 1, "bond_lengths_ang": {"O": [1.45], "surface Zr": [2.25, 2.46]}, "height_over_the_clean_face's_outermost_heavy_atom_ang": 0.2, "doubt": "Its energy was slow to settle, probably as electrons drifted into a level that the hole pulls down. So every functional's value may include some or all of that transfer, and a measured line may be split, or lie higher. ", "binding_energy_eV": {"r²SCAN": 536.95, "HSE06": 537.12, "PBEsol": 537.0}, "shifts": [{"from": "the substrate's own line", "eV": {"r²SCAN": 1.8, "HSE06": 1.94, "PBEsol": 1.66}, "initial-state_part_in_r²SCAN_eV": 1.47, "final-state_part_in_r²SCAN_eV": 0.33}, {"from": "free O3's O bonded to O", "eV": {"r²SCAN": -4.8, "HSE06": -4.64, "PBEsol": -4.78}, "initial-state_part_in_r²SCAN_eV": -1.88, "final-state_part_in_r²SCAN_eV": -2.92}], "in_r²SCAN": {"bader_charge_without_and_with_the_hole_e": [-0.64, -0.37], "species'_gain_of_bader_electrons_with_the_hole": 0.43, "correction_for_the_hole's_images_already_included_eV": 2.27}}, {"line": "O 1s", "atom": "O2", "which_is": "O in O3, bonded to 2 O, and to Zr of the surface", "atoms_like_it_with_itself": 1, "bond_lengths_ang": {"O": [1.38, 1.45], "surface Zr": [2.7]}, "height_over_the_clean_face's_outermost_heavy_atom_ang": 0.7, "doubt": "Its energy was slow to settle, probably as electrons drifted into a level that the hole pulls down. So every functional's value may include some or all of that transfer, and a measured line may be split, or lie higher. ", "binding_energy_eV": {"r²SCAN": 540.08, "HSE06": 540.21, "PBEsol": 540.14}, "shifts": [{"from": "the substrate's own line", "eV": {"r²SCAN": 4.93, "HSE06": 5.03, "PBEsol": 4.8}, "initial-state_part_in_r²SCAN_eV": 4.43, "final-state_part_in_r²SCAN_eV": 0.5}, {"from": "free O3's O bonded to 2 O", "eV": {"r²SCAN": -7.21, "HSE06": -7.31, "PBEsol": -7.12}, "initial-state_part_in_r²SCAN_eV": -3.94, "final-state_part_in_r²SCAN_eV": -3.27}], "in_r²SCAN": {"bader_charge_without_and_with_the_hole_e": [-0.11, -0.04], "species'_gain_of_bader_electrons_with_the_hole": 0.49, "correction_for_the_hole's_images_already_included_eV": 2.28}}, {"line": "O 1s", "atom": "O3", "which_is": "O in O3, bonded to O, and to O of the surface", "atoms_like_it_with_itself": 1, "bond_lengths_ang": {"O": [1.38], "surface O": [1.46]}, "height_over_the_clean_face's_outermost_heavy_atom_ang": 1.2, "doubt": "Its energy was slow to settle, probably as electrons drifted into a level that the hole pulls down. So every functional's value may include some or all of that transfer, and a measured line may be split, or lie higher. ", "binding_energy_eV": {"r²SCAN": 539.93, "HSE06": 540.17, "PBEsol": 539.92}, "shifts": [{"from": "the substrate's own line", "eV": {"r²SCAN": 4.78, "HSE06": 4.99, "PBEsol": 4.58}, "initial-state_part_in_r²SCAN_eV": 4.21, "final-state_part_in_r²SCAN_eV": 0.57}, {"from": "free O3's O bonded to O", "eV": {"r²SCAN": -1.82, "HSE06": -1.59, "PBEsol": -1.85}, "initial-state_part_in_r²SCAN_eV": 0.85, "final-state_part_in_r²SCAN_eV": -2.67}], "in_r²SCAN": {"bader_charge_without_and_with_the_hole_e": [0.0, 0.05], "species'_gain_of_bader_electrons_with_the_hole": 0.61, "correction_for_the_hole's_images_already_included_eV": 2.28}}, {"line": "Zr 3d5/2", "atom": "Zr4", "which_is": "surface Zr bonded to 7 O, and to O of the species", "atoms_like_it_with_itself": 1, "bond_lengths_ang": {"O": "2.07 to 2.33", "species O": [2.46]}, "height_over_the_clean_face's_outermost_heavy_atom_ang": -1.5, "binding_energy_eV": {"r²SCAN": 186.75, "HSE06": 186.8, "PBEsol": 186.42}, "shifts": [{"from": "the substrate's own line", "eV": {"r²SCAN": 0.02, "HSE06": 0.04, "PBEsol": 0.0}, "initial-state_part_in_r²SCAN_eV": 0.0, "final-state_part_in_r²SCAN_eV": 0.02}], "in_r²SCAN": {"bader_charge_without_and_with_the_hole_e": [2.64, 2.67], "correction_for_the_hole's_images_already_included_eV": 2.1}}, {"line": "O 1s", "atom": "O5", "which_is": "surface O bonded to 2 Zr, and to O of the species", "atoms_like_it_with_itself": 1, "bond_lengths_ang": {"Zr": [2.21, 2.22], "species O": [1.46]}, "height_over_the_clean_face's_outermost_heavy_atom_ang": 0.1, "doubt": "Its energy was slow to settle, probably as electrons drifted into a level that the hole pulls down. So every functional's value may include some or all of that transfer, and a measured line may be split, or lie higher. ", "binding_energy_eV": {"r²SCAN": 537.26, "HSE06": 537.44, "PBEsol": 537.3}, "shifts": [{"from": "the substrate's own line", "eV": {"r²SCAN": 2.11, "HSE06": 2.26, "PBEsol": 1.96}, "initial-state_part_in_r²SCAN_eV": 1.82, "final-state_part_in_r²SCAN_eV": 0.29}], "in_r²SCAN": {"bader_charge_without_and_with_the_hole_e": [-0.71, -0.43], "correction_for_the_hole's_images_already_included_eV": 2.27}}, {"line": "Zr 3d5/2", "atom": "Zr6", "which_is": "surface Zr bonded to 6 O, and to O of the species", "atoms_like_it_with_itself": 2, "bond_lengths_ang": {"O": [2.02, 2.13, 2.15, 2.18, 2.18, 2.33], "species O": [2.25]}, "height_over_the_clean_face's_outermost_heavy_atom_ang": -1.4, "binding_energy_eV": {"r²SCAN": 186.7, "HSE06": 186.74, "PBEsol": 186.39}, "shifts": [{"from": "the substrate's own line", "eV": {"r²SCAN": -0.03, "HSE06": -0.02, "PBEsol": -0.04}, "initial-state_part_in_r²SCAN_eV": -0.09, "final-state_part_in_r²SCAN_eV": 0.06}], "in_r²SCAN": {"bader_charge_without_and_with_the_hole_e": [2.63, 2.67], "range_of_the_like_atoms'_initial-state_shifts_from_this_one_eV": [0.0, 0.25], "correction_for_the_hole's_images_already_included_eV": 2.1}}], "agreement_of_the_functionals": {"shifts_whose_sign_they_agree_on": 7, "shifts_whose_sign_they_disagree_on": 0, "other_shifts_within_0.1_eV_of_zero_in_one_or_more": 2, "their_mean_span": "0.21 eV, or 7% of the shifts' mean size"}, "clean_face's_top_atoms'_binding_energies_in_r²SCAN_eV": ["O bonded to 2 Zr, 0.0 Å deep: 534.21", "Zr bonded to 6 O, 1.4 Å deep: 186.75", "O bonded to 3 Zr, 0.4 Å deep: 534.88", "Zr bonded to 7 O, 1.4 Å deep: 186.50", "O bonded to 4 Zr, 2.1 Å deep: 535.05", "O bonded to 3 Zr, 0.9 Å deep: 534.73", "O bonded to 3 Zr, 2.5 Å deep: 534.99"], "structure": {"about": "In Å, with z along the outward normal. The atoms with lines are numbered, and the rest of the species and the slab's nearest atoms follow.", "cell_ang": [[11.97, 0.0, 0.0], [-4.981, 11.115, 0.0], [0.0, 0.0, 21.0]], "atoms": ["O1 0.00 0.00 0.00", "O2 -1.34 0.29 0.48", "O3 -1.30 1.58 0.98", "Zr4 0.18 1.71 -1.76", "O5 -1.08 2.50 -0.13", "Zr6 0.00 -1.56 -1.62", "O -1.89 -2.02 -1.10", "O -1.29 0.31 -2.16", "O 2.01 1.76 -0.72", "O 1.29 -0.04 -2.40", "O 0.43 -3.59 -2.15", "O -0.38 -1.74 -3.76", "O 1.97 -2.04 -0.82", "O 0.43 1.89 -3.96", "Zr -2.66 3.63 -1.21", "O 1.09 3.73 -2.15", "O -1.54 2.98 -2.69", "Zr -3.12 -0.31 -1.45", "O -1.23 5.21 -1.01", "O -3.75 1.76 -0.79", "Zr 3.14 -0.15 -1.10", "Zr 0.91 -0.12 -4.53", "Zr 0.75 -3.57 -4.26", "Zr 3.16 3.33 -1.39", "O 2.06 -1.99 -4.41", "Zr -1.66 2.28 -4.70", "Zr 1.42 3.84 -4.27", "Zr 2.49 -4.06 -1.37"]}, "run_times": ["the ground state of a slab in VASP, in PBEsol and then r²SCAN and then HSE06, with its answer to a field (111 atoms): 2,217 s on 16 vCPUs (AMD EPYC).", "a core hole of a slab in VASP, in PBEsol and then r²SCAN and then HSE06, 6 runs (111 atoms): 1,349 to 2,662 s each on 16 vCPUs (AMD EPYC, Intel Xeon)."]}